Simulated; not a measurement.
{"film": "amorphous In–Ga oxide (In:Ga = 1:5)", "defect": "one added O", "series": "Added O atoms in amorphous In–Ga oxide (In:Ga = 1:5), from site to site", "method": "Plane-wave PAW DFT in our DFT code, at the one k-point (¼, ¼, ¼) and at the film's own fixed lattice. r²SCAN found the structures, with the middle of a smooth cutoff at 330 eV in the searches and then at 540 eV. HSE06, DD-PBE0 and HISS are single points at those structures, at 510 eV. DD-PBE0 has 1/ε∞ = 0.298 of exact exchange, by the film's calculated ε∞, and HISS is a double range-separated hybrid. An even number of electrons was relaxed without spin, and then tested for a lower magnetic state in r²SCAN, but in the hybrids only at a peroxide's saddles with a narrow gap. \"HSE06, relaxed\" is no single point, but has each structure converged again in HSE06. At each charge DFT relaxed starting structures about the site. Where a first round of those gave a form of the wanted sort, with an even number of electrons, a learned potential proposed more. The lowest form of that sort was taken, which needn't be the lowest in the cell. Where hops were searched, it then settled, step by step, into any lower minimum that it reaches with its charge kept, either over less than 0.2 eV or, if that minimum is no hop away, by a way no higher than its lowest hop. The film wasn't annealed about it. At −2 the added O is an oxide ion like the rest, and is taken to be the one that is left over when all O are matched to the perfect film's sites by the least movement. At 0 two O are bonded, as a peroxide. The first starts lay within about 3.5 Å of the chosen O, and were followed wherever they relaxed to. The charge −1, which has one hole within 4.2 Å of the added O, was searched from their forms. A single hole counts as trapped if two atoms have at least 0.45 of its spin in r²SCAN, by Hirshfeld's moments. r²SCAN tends to spread a hole, and to distort the film too little about it. It may find none where a hybrid would, and the hybrids' single points may bind one too weakly. That, or a missed form, would make the correlation energy U too low. So a hole was also relaxed in HSE06 directly, with the metals pushed back from one O near the defect, and the spin set there. It began from r²SCAN's lowest minimum, or from the form with no hole, and r²SCAN's starts may include its result. In \"HSE06, relaxed\", levels and comparisons between sites take the lower of the two forms, unless that hole went over 4.2 Å away. Where it's over 0.1 eV the lower, those comparisons leave out the other methods' values that involve this charge, as a film's means always do. They leave out those values in every method where HSE06's hole didn't stay at the defect, and r²SCAN's lies over 0.2 eV above one that spread or went elsewhere. A formation energy has the Fermi level at the same method's conduction edge, counts O from ½O₂ at rest, and has Kumagai and Oba's correction for a charge's images. A level (q/q′) is the Fermi level at which those charges' lowest forms tie. Unless they say otherwise, levels are counted from the same method's conduction edge in the perfect cell, with its atoms at rest, so a positive one is in the band. The valence edge is that cell's highest filled level, and a level under it means that the holes would rather be in the band. Two charges' forms may lie at different places, and what is calculated from both then includes the energy of that move. The edges are from a 2×2×2 mesh through Γ. Electrons that spread over more than a quarter of the atoms are the band's, and give no value. Atoms' charges and spins, lengths and harmonic wavenumbers are r²SCAN's, the last with all but the defect's own atoms held. A free energy adds the ideal gases, those atoms' modes and an O₂'s spin states, less the chosen O's three modes for each O of the film that those atoms include or replace, and no other change in the film's vibrations or edges. To see whether the glass itself had relaxed, each of r²SCAN's forms was undone and relaxed, which can miss a gain. A form one hop away wasn't, and may include one. It's the end of a hop that was recorded, and others may end lower. In, Ga and Zn count as bonded to O, F or N within 2.65, 2.35 and 2.5 Å, and to Cl within 0.35 more. Two anions are bonded within 2.1 Å, or 2.3 with Cl. A metal's count of O leaves out an added O₂. Its bond to O is broken or made if it passes that length by 0.15 Å on both sides. Coordinates are in Å from the middle of the defect's anions, or from the O that has most of a lone hole, as are a form's distances to the chosen site and to other forms. The film's change leaves out any atom that is added or taken out, with its bonds.", "film's_making": "The film is modelled by 8 cubic, periodic and stoichiometric cells of 180 atoms, with no surface and no hydrogen of their own. A learned potential cooled each from a melt, at 10 K/ps from 1,900 to 700 K, at no pressure. r²SCAN relaxed the cells to zero pressure, though a cube keeps a shear stress of about 1 GPa, and aged them: it put a vacancy (neutral, and +2) or a proton at each O, or a hydride beside each metal atom, relaxed, undid that and relaxed again, and kept any form that was over 0.04 eV lower with no O–O or metal–metal bond. A wider search can still find lower ones. A sputtered or ALD film isn't made so, and its structure may differ.", "known_errors": "At 30 sites of ten such defects in three compositions, r²SCAN's search was repeated with up to twice the starts and other random shakes. Of their 55 forms, 51 kept their energy within 0.05 eV. The other four differed by 0.3 to 0.5 eV (20 to 35% of r²SCAN's mean gap), two each way, so a search can miss a lower form. In cells four times as large, relaxed again in r²SCAN at the lower cutoff and with no new search, 55 formation energies moved by 0.13 eV, and 39 levels by 0.12 (root mean squares; both about 9% of that gap). Those of charged added O, of two holes and of two trapped electrons moved by up to 0.5. At the same structures, 16 r²SCAN levels differed in VASP by 0.04 eV, and 47 formation energies by 0.08 (root mean squares; 3 and 6% of that gap). From each method's conduction edge, 27 two-electron levels of added O, and of N, F or Cl in an O's place, lay on average 0.60 eV higher in r²SCAN than in the RPA with G₀W₀'s edge, and 0.42 higher in HSE06 (20 and 14% of G₀W₀'s gap). DD-PBE0's and HISS's differed from the RPA's by 2 and 4% of it (root mean squares).", "lab_check": "No energy or level of this defect in an amorphous film was compared with a measurement, so those and their trends with composition are unchecked. We found no sound measured energy of a peroxide of In, Ga or Zn. In crystals, the enthalpies of making Li₂O₂, SrO₂ and BaO₂ from their metals' oxides and O₂ were compared with measured ones, at 298 K and with r²SCAN's harmonic modes. HSE06's were too high by 0.29 eV for each added O (a root mean square; 49% of their size), which misses our bar of 0.2 eV, DD-PBE0's by 49%, HISS's by 41% and r²SCAN's by 27%. HSE06's changes between metals were off by 17% of the measured changes, within our bar of 50%. HSE06's gap of amorphous InGaZnO₄ is 21% under measured ones, and DD-PBE0's and HISS's are 8 to 9% over.", "cell": {"atoms": "In12 Ga60 O108", "side_Å": 12.97, "film's_density_g/cm³": 5.5}, "site": "cell 1, site 81, an O that was chosen at random, apart from its cell's others", "cell's_gap_eV": {"r²SCAN": 2.09, "HSE06": 3.2, "DD-PBE0": 4.38, "HISS": 4.18, "HSE06, relaxed": 3.23}, "calculated_static_permittivity_in_the_correction": 11.8, "charges": [{"charge": "0", "starting_structures": "45", "it_is": "a peroxide ion", "bonds": ["O–O at 1.476 Å"], "its_anions": [{"atom": "O", "its_metals_(and_how_many_O_each_has)": "Ga at 1.97 Å (4 O), Ga at 2.01 Å (5 O)", "Bader_charge_e": -0.75}, {"atom": "O", "its_metals_(and_how_many_O_each_has)": "Ga at 1.95 Å (5 O), In at 2.23 Å (6 O)", "Bader_charge_e": -0.7}], "from_the_chosen_site_Å": 0.17, "film's_change": {"furthest_move": "O by 0.66 Å", "move_over_0.5_Å": "1 O", "bonds_broken": "1 Ga–O"}, "atoms_within_3.5_Å_xyz": "O -0.53 0.14 -0.49; O 0.53 -0.14 0.49; Ga 0.58 1.53 1.50; Ga -1.80 -1.34 -0.17; Ga 0.32 1.39 -1.81; In 1.68 -1.54 -0.80; O 0.71 2.51 -0.22; O -0.42 -2.57 -0.40; O 1.84 0.30 -1.94; O -1.21 1.97 1.60; O -2.28 -0.99 1.59; O 0.83 0.39 3.01; O -2.68 -0.76 -1.71; O -0.84 0.55 -3.12; Ga -0.34 -1.05 3.29; O 2.11 -2.62 0.93", "its_own_atoms'_wavenumbers_cm⁻¹": [898, 565, 511, 327, 298, 250], "formation_energy_eV": {"r²SCAN": 0.74, "HSE06": 0.91, "DD-PBE0": 0.89, "HISS": 0.82, "HSE06, relaxed": 0.9}, "to_add_for_a_free_energy_eV": {"against": "0.2 bar of O₂"}}, {"charge": "−1", "starting_structures": "16, of which 6 trapped their charge on other atoms", "its_anions": [{"atom": "O", "its_metals_(and_how_many_O_each_has)": "Ga at 1.86 Å (4 O), Ga at 1.90 Å (5 O), In at 2.47 Å (6 O)", "Bader_charge_e": -1.15, "spin": 0.32}], "atoms_with_at_least_0.1_of_the_hole's_spin": [{"atom": "O", "its_metals_(and_how_many_O_each_has)": "Ga at 1.89 Å (5 O), In at 2.17 Å (6 O)", "Bader_charge_e": -0.95, "spin": 0.59, "is_the_defect's_own_atom": false}, {"atom": "O", "its_metals_(and_how_many_O_each_has)": "Ga at 1.86 Å (4 O), Ga at 1.90 Å (5 O), In at 2.47 Å (6 O)", "Bader_charge_e": -1.15, "spin": 0.32, "from_the_first_Å": 2.22, "is_the_defect's_own_atom": true}], "from_the_chosen_site_Å": 1.36, "film's_change": {"furthest_move": "O by 0.97 Å", "move_over_0.5_Å": "2 O", "bonds_broken": "1 In–O and 2 Ga–O", "bonds_made": "1 Ga–O"}, "atoms_within_3.5_Å_xyz": "O 0.00 0.00 0.00; Ga -0.57 -1.72 0.40; Ga 1.34 0.62 -1.20; O 1.63 -0.94 1.18; In -0.44 2.35 0.60; O 1.80 1.76 0.41; O -1.59 -1.57 -1.22; Ga -1.59 0.26 -1.99; O 0.22 -0.17 -2.63; O -0.98 2.02 -1.43; O -0.15 1.27 2.36; Ga 1.61 0.71 2.10; O -1.18 -1.75 2.18; O -2.83 0.27 1.33; O 2.83 -0.47 -1.35; O 0.61 -3.13 0.08; Ga -1.59 0.04 2.82", "formation_energy_eV": {"r²SCAN": 0.23, "HSE06": 0.34, "DD-PBE0": -0.2, "HISS": -0.18, "HSE06, relaxed": 0.3}, "of_which_the_images'_correction_in_r²SCAN_eV": 0.1, "the_hole_as_it_relaxed_in_HSE06_directly,_with_that_method's_lengths_and_spins": {"its_anions": [{"atom": "O", "its_metals_(and_how_many_O_each_has)": "Ga at 1.84 Å (4 O), Ga at 1.88 Å (5 O), In at 2.50 Å (6 O)", "spin": 0.27}], "atoms_with_at_least_0.1_of_the_hole's_spin": [{"atom": "O", "its_metals_(and_how_many_O_each_has)": "Ga at 1.88 Å (5 O), In at 2.16 Å (6 O)", "spin": 0.66, "is_the_defect's_own_atom": false}, {"atom": "O", "its_metals_(and_how_many_O_each_has)": "Ga at 1.84 Å (4 O), Ga at 1.88 Å (5 O), In at 2.50 Å (6 O)", "spin": 0.27, "from_the_first_Å": 2.21, "is_the_defect's_own_atom": true}], "from_the_chosen_site_Å": 1.29, "from_the_other_charges'_forms_Å": {"0": 1.4, "−2": 0.6}, "film's_change": {"furthest_move": "O by 1.03 Å", "move_over_0.5_Å": "2 O", "bonds_broken": "1 In–O and 3 Ga–O", "bonds_made": "1 Ga–O"}, "formation_energy_eV": {"HSE06, relaxed": 0.3}}}, {"charge": "−2", "starting_structures": "39", "it_is": "an oxide ion", "its_anions": [{"atom": "O", "its_metals_(and_how_many_O_each_has)": "Ga at 1.95 Å (5 O), Ga at 1.97 Å (5 O), Ga at 1.98 Å (6 O), In at 2.19 Å (6 O)", "Bader_charge_e": -1.31}], "from_the_chosen_site_Å": 1.87, "film's_change": {"furthest_move": "O by 0.77 Å", "move_over_0.5_Å": "3 O", "bonds_broken": "1 In–O and 2 Ga–O", "bonds_made": "1 Ga–O"}, "atoms_within_3.5_Å_xyz": "O 0.00 0.00 0.00; Ga 1.68 0.31 -0.94; Ga 0.03 -1.85 0.67; Ga -1.15 0.01 -1.62; In -0.15 2.06 0.74; O -1.08 -1.96 -0.99; O -0.80 1.97 -1.32; O 0.63 -0.45 -2.43; O 1.82 -1.29 1.24; O 2.17 1.40 0.63; O 0.20 0.96 2.53; Ga 1.94 0.31 2.24; O -2.53 -0.06 1.63; O -3.00 0.12 -1.12; O -0.71 -2.00 2.46; Ga -1.23 -0.22 3.07; O 1.89 1.91 -1.99; O 3.20 -0.76 -1.12", "its_own_atoms'_wavenumbers_cm⁻¹": [560, 544, 455], "highest_filled_Kohn–Sham_level,_where_it's_over_the_valence_edge_and_lies_at_the_defect,_from_the_conduction_edge_eV": {"HSE06": -2.71, "DD-PBE0": -3.89, "HISS": -3.7, "HSE06, relaxed": -2.73}, "formation_energy_eV": {"r²SCAN": -1.22, "HSE06": -1.44, "DD-PBE0": -2.48, "HISS": -2.39, "HSE06, relaxed": -1.5}, "of_which_the_images'_correction_in_r²SCAN_eV": 0.42, "to_add_for_a_free_energy_eV": {"against": "0.2 bar of O₂", "100 °C": 0.41}}], "between_the_charges'_forms_in_r²SCAN_Å": {"0 and −1": 1.4, "0 and −2": 1.9, "−1 and −2": 0.5}, "levels_from_the_conduction_edge_eV": {"(0/−2)": {"r²SCAN": -0.98, "HSE06": -1.18, "DD-PBE0": -1.68, "HISS": -1.61, "HSE06, relaxed": -1.2}, "(0/−1)": {"r²SCAN": -0.51, "HSE06": -0.57, "DD-PBE0": -1.09, "HISS": -1.0, "HSE06, relaxed": -0.6}, "(−1/−2)": {"r²SCAN": -1.45, "HSE06": -1.78, "DD-PBE0": -2.28, "HISS": -2.21, "HSE06, relaxed": -1.8}}, "those_levels_over_the_valence_edge_eV": {"(0/−2)": {"r²SCAN": 1.11, "HSE06": 2.02, "DD-PBE0": 2.7, "HISS": 2.57, "HSE06, relaxed": 2.03}, "(0/−1)": {"r²SCAN": 1.58, "HSE06": 2.62, "DD-PBE0": 3.29, "HISS": 3.18, "HSE06, relaxed": 2.63}, "(−1/−2)": {"r²SCAN": 0.64, "HSE06": 1.41, "DD-PBE0": 2.1, "HISS": 1.97, "HSE06, relaxed": 1.43}}, "correlation_energy_U,_the_second_electron's_level_less_the_first's_eV": {"r²SCAN": -0.94, "HSE06": -1.21, "DD-PBE0": -1.19, "HISS": -1.21, "HSE06, relaxed": -1.2}, "stablest_of_these_charges_at_the_conduction_edge,_before_any_hop": {"r²SCAN": "−2", "HSE06": "−2", "DD-PBE0": "−2", "HISS": "−2", "HSE06, relaxed": "−2"}, "those_methods_agree_on_it": true, "repeats": [{"method": "Exact exchange with RPA correlation in our DFT code, on r²SCAN's orbitals, with a screening cutoff of 200 eV and at the same k-point and structures. The program warns of so coarse a mesh, but in one InGaZnO₄ cell a 2×2×2 one moved a level and two barriers of vacancies or H by under 0.01 eV (about 1% of a barrier). The gap and the edge are G₀W₀'s, on r²SCAN, with a 2×2×2 mesh and a screening cutoff of 100 eV, and the images' correction is r²SCAN's.", "cell's_gap_eV": 3.79, "level_(0/−2)_from_the_conduction_edge_eV": -1.69}], "notes": ["At charge −2, this is the form into which it settled while its hops were searched, 0.11 eV under the first search's lowest in r²SCAN."], "note_on_the_runs": "A run of rough relaxations has up to four, with the time of all and the steps of the longest.", "run_times": ["rough r²SCAN relaxations of a search, in our DFT code, 44 runs (180 to 181 atoms): 174 to 1,423 s each on 4 vCPUs (AMD EPYC, AMD EPYC 9755, Intel Xeon).", "relaxations with a learned potential, and not DFT, 2 runs (181 atoms): 6 to 8 s each on one shared H100.", "r²SCAN relaxation and single point, in our DFT code, 7 runs (180 to 181 atoms): 204 to 678 s each on 8 vCPUs (AMD EPYC, AMD EPYC 9755, Intel Xeon).", "single points in HSE06, DD-PBE0, HISS, with the search for lower states, in our DFT code, 5 runs (181 atoms): 39 to 110 s each on one H100.", "HSE06 relaxation and single point, in our DFT code, 7 runs (181 atoms): 22 to 52 s each on one H100.", "r²SCAN force constants by finite differences, in our DFT code, 4 runs (180 to 181 atoms): 269 to 891 s each on 8 vCPUs (AMD EPYC 9755, Intel Xeon).", "the molecule O₂ in each method, in our DFT code (2 atoms): 52 s on one H200.", "single point with r²SCAN, then GW, in our DFT code (180 atoms): 42 s on one H100.", "single point with r²SCAN, then the RPA, in our DFT code, 3 runs (181 atoms): 93 to 102 s each on one H100.", "rough r²SCAN relaxations of a search, in our DFT code (180 atoms): 7 s on one H200.", "r²SCAN relaxation and single point, in our DFT code (180 atoms): 11 s on one H200.", "single points in HSE06, DD-PBE0, HISS, with the search for lower states, in our DFT code (180 atoms): 41 s on one H200.", "HSE06 relaxation and single point, in our DFT code (180 atoms): 24 s on one H200.", "single points in r²SCAN, HSE06, DD-PBE0, HISS, with the search for lower states, in our DFT code (180 atoms): 135 s on one H200.", "single points in HSE06, with the search for lower states, in our DFT code (180 atoms): 35 s on one H200."]}